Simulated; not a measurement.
{"formula": "Sr3CuGa2", "space_group": "Pnma", "property": "relaxed structure and formation energy", "method": {"name": "r²SCAN", "program": "dft", "known_error": "On alloys and other crystals with few anions or none in our tests, it missed measured formation enthalpies by 0.05 eV per atom and volumes by 1.5% on average. Its competing phases and elements may have used any of our builds. Put on one zero, their energies agreed within 0.13 meV per atom in nine of ten, but about one magnetic run in fifty ended in another state."}, "notes": ["The hull is built from a list of measured and predicted phases of these elements, in the same method. Most of those were relaxed by a learned potential and then loosely by DFT, which in a few left the potential's cell as it was.", "In our tests the cohesive energies of 22 transition metals missed by 0.4 eV per atom on average, and a compound carries its elements' errors in proportion.", "The states at the Fermi level are averaged over about 0.1 eV.", "A label such as Sr1 counts that element's sites, in the structure's order.", "The formation energy is relative to fcc Sr (ferromagnetic in r²SCAN, unlike the real metal; the moments lower that metal by about 8 meV per Sr atom), fcc Cu and α-Ga.", "Our list of phases has no other structure of this formula, so none was compared."], "values": {"formation_energy_eV_per_atom": -0.294, "energy_above_hull_meV_per_atom": 71, "cohesive_energy_eV_per_atom": 2.79, "band_gap_eV": 0.0, "states_at_fermi_level_per_eV_per_atom": 0.74, "unenhanced_sommerfeld_coefficient_mJ_per_K2_per_mol_of_atoms": 1.74, "density_g_per_cm3": 4.23, "volume_Å3_per_atom": 30.49, "magnetic_order": "none", "dimensions_of_bonding": 3, "is_polar": false, "nearest_neighbours_Å": {"Cu–Ga": 2.55, "Sr–Cu": 3.13, "Sr–Ga": 3.19}, "neighbours": {"Sr1": "1 Cu at 3.21 Å and 5 Ga (2 at 3.31, 2 at 3.41 and 1 at 3.83 Å)", "Sr2": "4 Ga (1 at 3.19, 2 at 3.27 and 1 at 3.49 Å), 2 Cu at 3.27 Å and 3 Sr (2 at 4.01 and 1 at 4.03 Å)", "Sr3": "3 Cu (1 at 3.13 and 2 at 3.32 Å), 5 Ga (1 at 3.23, 2 at 3.31 and 2 at 3.44 Å) and 5 Sr (2 at 3.90, 2 at 4.01 and 1 at 4.03 Å)", "Cu": "3 Ga (1 at 2.55 and 2 at 2.58 Å) and 6 Sr at 3.13 to 3.32 Å", "Ga1": "1 Cu at 2.55 Å and 7 Sr (6 at 3.27 to 3.41 and 1 at 3.83 Å)", "Ga2": "2 Cu at 2.58 Å (124° apart) and 7 Sr at 3.19 to 3.49 Å"}, "lowest_mixture_of_other_formulas": [{"formula": "Sr8Ga7", "space_group": "P2_13", "share_of_atoms": 0.667, "formation_energy_eV_per_atom": -0.481, "structure_is_from": "the Materials Project"}, {"formula": "SrCu", "space_group": "P6_3/mmc", "share_of_atoms": 0.244, "formation_energy_eV_per_atom": -0.076, "structure_is_from": "the Materials Project"}, {"formula": "SrCu2Ga", "space_group": "R-3m", "share_of_atoms": 0.089, "formation_energy_eV_per_atom": -0.279, "structure_is_from": "the Materials Project"}], "energy_above_that_mixture_meV_per_atom": 71}, "structure": {"cell": {"a": 12.732, "b": 4.543, "c": 12.653}, "sites": [["Sr", "4c", 0.0647, 0.25, 0.1222], ["Sr", "4c", 0.201, 0.25, 0.8039], ["Sr", "4c", 0.3906, 0.25, 0.0592], ["Cu", "4c", 0.1259, 0.25, 0.3683], ["Ga", "4c", 0.2854, 0.25, 0.4897], ["Ga", "4c", 0.4517, 0.25, 0.8118]], "relaxed_in": "r²SCAN", "before_relaxation": {"source": "a calculated one from the Alexandria database", "space_group": "Pnma", "cell": {"a": 12.911, "b": 4.525, "c": 12.739}, "sites": [["Sr", "4c", 0.0627, 0.25, 0.1224], ["Sr", "4c", 0.2028, 0.25, 0.8049], ["Sr", "4c", 0.3894, 0.25, 0.0604], ["Cu", "4c", 0.1258, 0.25, 0.3709], ["Ga", "4c", 0.289, 0.25, 0.4941], ["Ga", "4c", 0.4545, 0.25, 0.8117]]}}, "notes_on_the_results": {"notes": ["DFT reaches this structure both by itself and after a learned potential has taken the relaxation's first steps. No distortion of lower symmetry was looked for, except any that an order of spins or orbitals brings, so the crystal may be unstable against one.", "No moments survive from a start with parallel spins. The first, coarse run had moments, which died in the relaxation."]}, "run_times": {"relaxation_and_ground_state": ["The learned potential PET-MAD, first guess at the structure, which DFT may not use (24 atoms): 11 s on 4 vCPUs (Intel Xeon).", "r²SCAN single point, 3 runs (24 atoms): from 72 s (40 k-points, light settings) to 3.4 min (12 k-points, spin-polarised) on 4 vCPUs (Intel Xeon), summing to 6.8 min.", "r²SCAN single point, 2 runs (24 atoms): 23 s (40 k-points, spin-polarised, light settings) and 36 s (126 k-points) on 16 vCPUs (Intel Xeon).", "r²SCAN relaxation, 3 runs (24 atoms): from 28 s (24 k-points, 4 steps) to 6.1 min (48 k-points, spin-polarised, 8 steps) on 16 vCPUs (Intel Xeon), summing to 12 min.", "r²SCAN single point with band energies (24 atoms, 84 k-points, bands at 81 k-points): 60 s on 16 vCPUs (Intel Xeon).", "Together these used 4.3 vCPU-hours."]}}